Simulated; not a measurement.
{"formula": "MgVO(AsO4)", "space_group": "P2_12_12_1", "property": "phonon spectrum", "method": {"name": "harmonic phonons by finite displacements in r²SCAN", "program": "The DFT code for the forces and phonopy 4.13 for the dynamical matrices, with our own scripts for the force constants, their interpolation and the sums", "known_error": "In our tests of r²SCAN on magnetic insulators, mostly with a U, the highest optical frequency at Γ, without any longitudinal shift, was typically 1% from the measured one and at worst 35% (17 crystals), and the entropy, which lacks the spins' part, up to 22% too low (4). Those tests had phonopy's usual interpolation, and not this one, which hasn't been tested against measurement. It's least sure for the softest sound waves, which it can make too stiff or too soft, and so for the displacements, above all in layers, chains or molecules."}, "notes": ["The force constants are from frozen waves at 8 distinct wavevectors, on a superlattice that is at least 12 Å across.", "Its magnetic state has less symmetry than its space group, as has any distortion that comes with it, which can split modes, and where it makes two kinds of one named point, the softer is listed.", "The LO–TO splitting is from Born charges and ε∞ found by perturbation theory with PBEsol+U, on the crystal as relaxed in PBEsol+U, with a U of 2.4 eV on V, so the longitudinal modes and the highest frequency are less sure than the rest.", "The optical frequencies at Γ are without the shift of the longitudinal modes.", "The sums over the modes are given whether or not the crystal survives to each temperature, and leave out anharmonicity, thermal expansion and the spins' part.", "An instability between the calculated wavevectors could be missed, as could a weak one to a uniform strain.", "The Debye temperature is that of a Debye spectrum with the same mean frequency, and can lie far from the usual one, which rests on the sound waves.", "Wavevectors q are in the reciprocal axes of the conventional cell.", "The remaining notes are on the crystal's structure and ground state.", "r²SCAN can choose the wrong magnetic order, or give one to a crystal that really has none."], "caution": "The crystal's structure or ground state is in some doubt; see the notes after the results.", "values": {"has_imaginary_modes": false, "highest_frequency_cm-1": 931, "optical_frequencies_at_gamma_cm-1": [51, 64, 81, 93, 108, 116, 118, 126, 130, 137, 143, 144, 146, 158, 158, 174, 178, 179, 189, 191, 213, 217, 226, 227, 240, 243, 246, 254, 255, 265, 266, 283, 286, 286, 295, 310, 316, 321, 331, 333, 334, 338, 345, 347, 353, 367, 368, 381, 385, 393, 402, 403, 405, 406, 409, 427, 435, 437, 448, 465, 467, 475, 488, 497, 505, 516, 517, 530, 536, 538, 555, 565, 572, 650, 651, 690, 693, 752, 756, 763, 771, 809, 813, 817, 823, 825, 825, 833, 877, 885, 893, 897, 907], "highest_longitudinal_frequency_at_gamma_cm-1": 931, "frequencies_at_zone_boundary_cm-1": {"q = (1/2, 0, 0)": [31, 31, 78, 81, 96, 97, 108, 110, 121, 122, 125, 126, 133, 136, 136, 142, 158, 160, 173, 174, 187, 187, 206, 206, 226, 232, 235, 243, 253, 254, 259, 263, 265, 267, 288, 290, 302, 303, 315, 315, 320, 321, 333, 333, 334, 337, 345, 346, 366, 370, 387, 388, 395, 398, 400, 401, 404, 404, 426, 427, 434, 436, 475, 478, 481, 482, 504, 504, 523, 527, 542, 544, 564, 567, 571, 573, 670, 671, 690, 693, 755, 757, 782, 783, 817, 818, 821, 821, 832, 834, 850, 851, 885, 889, 895, 899], "q = (0, 0, 1/2)": [44, 44, 68, 68, 72, 72, 98, 98, 122, 122, 125, 125, 138, 138, 147, 147, 162, 162, 172, 172, 191, 191, 201, 201, 209, 209, 231, 231, 250, 250, 260, 260, 260, 260, 274, 274, 291, 291, 299, 299, 317, 317, 331, 331, 342, 342, 370, 370, 375, 375, 390, 390, 400, 400, 404, 404, 427, 427, 435, 435, 442, 442, 467, 467, 483, 483, 498, 498, 511, 511, 550, 550, 553, 553, 570, 570, 646, 646, 698, 698, 756, 756, 780, 780, 812, 812, 818, 818, 827, 827, 852, 852, 898, 898, 922, 922], "q = (0, 1/2, 0)": [46, 48, 68, 69, 74, 74, 89, 90, 94, 97, 127, 127, 132, 135, 153, 155, 159, 161, 172, 174, 192, 193, 204, 208, 213, 213, 235, 235, 237, 241, 258, 259, 277, 278, 285, 290, 292, 293, 312, 318, 325, 330, 333, 336, 345, 348, 357, 357, 367, 371, 376, 378, 386, 388, 407, 409, 413, 414, 426, 431, 439, 443, 463, 466, 493, 494, 507, 507, 519, 520, 537, 540, 548, 551, 580, 584, 650, 651, 693, 693, 752, 755, 768, 770, 815, 817, 820, 822, 826, 826, 865, 867, 892, 900, 902, 911], "q = (0, 1/2, 1/2)": [53, 53, 62, 62, 71, 71, 85, 85, 118, 118, 122, 122, 129, 129, 159, 159, 168, 168, 173, 173, 191, 191, 200, 200, 226, 226, 229, 229, 252, 252, 258, 258, 263, 263, 277, 277, 286, 286, 295, 295, 315, 315, 339, 339, 348, 348, 363, 363, 366, 366, 388, 388, 395, 395, 407, 407, 427, 427, 432, 432, 441, 441, 458, 458, 481, 481, 507, 507, 512, 512, 551, 551, 561, 561, 565, 565, 646, 646, 698, 698, 762, 762, 764, 764, 818, 818, 819, 819, 827, 827, 851, 851, 902, 902, 916, 916], "q = (1/2, 0, 1/2)": [54, 54, 74, 74, 108, 108, 116, 116, 123, 123, 125, 125, 143, 143, 157, 157, 162, 162, 177, 177, 190, 190, 199, 199, 211, 211, 244, 244, 251, 251, 254, 254, 267, 267, 278, 278, 285, 285, 296, 296, 320, 320, 323, 323, 346, 346, 355, 355, 375, 375, 380, 380, 400, 400, 402, 402, 424, 424, 435, 435, 447, 447, 471, 471, 484, 484, 498, 498, 509, 509, 534, 534, 566, 566, 578, 578, 673, 673, 691, 691, 766, 766, 767, 767, 816, 816, 827, 827, 829, 829, 846, 846, 890, 890, 902, 902], "q = (1/2, 1/2, 0)": [55, 61, 72, 75, 87, 89, 95, 101, 105, 107, 128, 129, 135, 140, 148, 150, 161, 164, 165, 173, 188, 190, 217, 219, 220, 223, 234, 241, 251, 253, 260, 262, 267, 273, 284, 288, 305, 310, 312, 315, 322, 323, 328, 331, 333, 337, 338, 340, 378, 379, 382, 383, 394, 396, 398, 402, 404, 406, 423, 424, 445, 446, 447, 454, 496, 498, 501, 504, 526, 533, 536, 540, 568, 570, 570, 573, 672, 677, 684, 685, 756, 758, 778, 780, 819, 820, 823, 823, 833, 833, 846, 850, 886, 891, 896, 902], "q = (1/2, 1/2, 1/2)": [75, 75, 79, 79, 110, 110, 111, 111, 121, 121, 126, 126, 143, 143, 148, 148, 165, 165, 167, 167, 191, 191, 196, 196, 217, 217, 226, 226, 253, 253, 255, 255, 271, 271, 280, 280, 295, 295, 300, 300, 320, 320, 322, 322, 351, 351, 352, 352, 371, 371, 375, 375, 398, 398, 400, 400, 434, 434, 437, 437, 451, 451, 453, 453, 492, 492, 497, 497, 522, 522, 526, 526, 570, 570, 573, 573, 676, 676, 685, 685, 764, 764, 766, 766, 824, 824, 824, 824, 836, 836, 838, 838, 892, 892, 901, 901]}, "dispersion_cm-1": {"(ζ, 0, 0)": {"ζ = 0": [0, 0, 0, 64, 65, 81, 93, 109, 116, 123, 126, 130, 139, 144, 144, 146, 158, "…", 879, 885, 893, 897, 907], "ζ = 1/4*": [31, 45, 47, 64, 83, 97, 104, 107, 111, 122, 128, 129, 135, 136, 144, "…", 869, 885, 891, 896, 904], "ζ = 1/2": [31, 31, 78, 81, 96, 97, 108, 110, 121, 123, 125, 126, 133, 136, 136, "…", 851, 885, 889, 895, 899]}, "(0, ζ, 0)": {"ζ = 0": [0, 0, 0, 51, 64, 81, 93, 109, 116, 118, 126, 131, 137, 144, 144, 146, 158, 158, "…", 877, 885, 897, 902, 912], "ζ = 1/4*": [28, 38, 46, 55, 62, 84, 86, 104, 108, 108, 125, 130, 134, 137, 148, "…", 872, 889, 898, 902, 911], "ζ = 1/2": [46, 48, 68, 69, 74, 74, 89, 90, 94, 97, 127, 127, 132, 135, 153, "…", 867, 892, 900, 902, 911]}, "(0, 0, ζ)": {"ζ = 0": [0, 0, 0, 51, 64, 82, 93, 108, 116, 118, 126, 130, 137, 143, 144, 146, 158, "…", 877, 893, 894, 907, 931], "ζ = 1/4*": [30, 38, 47, 57, 71, 82, 93, 96, 112, 125, 127, 133, 136, 138, 147, "…", 866, 895, 899, 911, 929], "ζ = 1/2": [44, 44, 68, 68, 72, 72, 98, 98, 122, 122, 125, 125, 138, 138, 147, 147, 162, 162, 172, 172, 191, 191, 201, 201, 209, 209, 231, 231, 250, 250, "…", 818, 818, 827, 827, 852, 852, 898, 898, 922, 922]}}, "density_of_states": {"bin_width_cm-1": 50, "percent_of_modes": [1, 6, 9, 8, 7, 10, 8, 8, 8, 5, 6, 4, 0, 4, 0, 4, 7, 3, 2]}, "mean_frequency_cm-1": 407, "mean_frequency_by_element_cm-1": {"Mg": 293, "V": 288, "As": 330, "O": 469}, "debye_temperature_of_the_mean_frequency_K": 780, "widest_gap_cm-1": 56, "branch_groups": [{"branches": 76, "range_cm-1": [0, 590], "kinetic_energy_percent": {"O": 57, "Mg": 15, "V": 15, "As": 13}}, {"branches": 4, "range_cm-1": [646, 702], "kinetic_energy_percent": {"O": 82}}, {"branches": 4, "range_cm-1": [752, 802], "kinetic_energy_percent": {"O": 85, "As": 14}}, {"branches": 12, "range_cm-1": [809, 931], "kinetic_energy_percent": {"O": 86, "As": 13}}], "zero_point_energy_meV_per_atom": 75.6, "vibrational_free_energy_meV_per_atom": {"50 K": 75, "100 K": 74, "200 K": 66, "298 K": 51, "600 K": -29, "1000 K": -190}, "vibrational_entropy_J_per_K_mol_atoms": {"50 K": 1.3, "100 K": 4.4, "200 K": 11.5, "298 K": 17.9, "600 K": 32.3, "1000 K": 44.2}, "isochoric_heat_capacity_J_per_K_mol_atoms": {"50 K": 2.6, "100 K": 6.9, "200 K": 13.9, "298 K": 17.9, "600 K": 22.6, "1000 K": 24.0}, "isochoric_specific_heat_at_298_K_J_per_g_K": 0.622, "mean_on_site_force_constant_N_per_m": {"Mg": 162, "V": 315, "As": 790, "O": 264}, "rms_displacement_along_one_axis_at_298_K_Å": {"Mg": 0.118, "V": 0.075, "As": 0.081, "O": 0.105}, "rms_displacement_along_one_axis_at_0_K_Å": {"Mg": 0.06, "V": 0.04, "As": 0.037, "O": 0.06}, "rms_displacement_by_axis_at_298_K_Å": {"Mg": {"a": 0.143, "b": 0.119, "c": 0.085}, "V": {"a": 0.07, "b": 0.083, "c": 0.072}, "As": {"a": 0.081, "b": 0.088, "c": 0.075}, "O": {"a": 0.109, "b": 0.107, "c": 0.099}}}, "structure": {"cell": {"a": 6.031, "b": 8.139, "c": 8.254}, "sites": [["Mg", "4a", 0.1242, 0.162, 0.3217], ["V", "4a", 0.2417, 0.7566, 0.4915], ["As", "4a", -0.0014, 0.076, 0.6909], ["O", "4a", -0.0009, 0.1507, 0.1058], ["O", "4a", 0.011, 0.3824, 0.8862], ["O", "4a", 0.0256, 0.2109, 0.5403], ["O", "4a", 0.2381, 0.6257, 0.7112], ["O", "4a", 0.2207, 0.0649, 0.8196]], "relaxed_in": "r²SCAN", "starting_structure": "a calculated one from the Materials Project"}, "ground_state": {"method": "r²SCAN", "program": "dft", "energy_above_hull_meV_per_atom": 167, "magnetic_order": "antiferromagnetic"}, "notes_on_the_results": {"notes": ["For the interpolation, each force constant, apart from the dipoles' part, which is summed by Ewald's method, is shared among its pair's periodic images, with weights that fall as the seventh power of their distance, and the shares are then adjusted to meet Born and Huang's conditions of rotational invariance and zero stress. That leaves the modes at the superlattice's own wavevectors as they were calculated.", "The zone's boundary is listed only where a wave doubles the cell. The softest mode there has 40% of its kinetic energy on O, 33% on As and 22% on Mg.", "The forces are those of its calculated antiferromagnetic order at 0 K.", "The dispersion's lines are in the reciprocal axes of the conventional cell, and run from Γ up to the wave that doubles the primitive cell. A point with * is interpolated, which is least sure for the lowest branches, and can make a real mode imaginary, or an imaginary one real. At ζ = 0 the longitudinal modes have their shift for that direction. The moments make some equivalent directions unlike. Each line is only one of those, and its indices don't say which. Only the lowest and the highest modes are listed, and … stands for the rest.", "The remaining notes are on the crystal's structure and ground state.", "In its magnetic order, a distortion shifts atoms by up to 0.03 Å, which is averaged out in the structure that is given.", "Without a U, the gap in r²SCAN of a compound with moments on an open d shell can be several times too narrow."]}, "run_times": {"this_property": ["r²SCAN single point, 433 runs (spin-polarised): from 2.6 min (64 atoms, 64 k-points) to 35 min (128 atoms, 32 k-points) on 16 vCPUs, summing to 67 h.", "PBEsol+U single point, 3 runs (64 atoms, spin-polarised): from 23 s to 44 s (both of those: 18 k-points) on 16 vCPUs, summing to 1.8 min.", "PBEsol+U search for the lowest filling of the orbitals (64 atoms, 6 k-points, spin-polarised, light settings): 4.1 min on 16 vCPUs (AMD EPYC).", "PBEsol+U relaxation (64 atoms, 18 k-points, spin-polarised, 7 steps): 59 s on 16 vCPUs (AMD EPYC).", "PBEsol+U single point with band energies, 3 runs (64 atoms, 54 k-points, spin-polarised): from 62 s (bands at 19 k-points) to 76 s (bands at 27 k-points) on 16 vCPUs, summing to 3.4 min.", "PBEsol+U DFPT permittivity and Born charges with their ground state (64 atoms, 24 k-points, further k-points of its own for the field's response, spin-polarised): 5.6 min on 16 vCPUs (Intel Xeon).", "phonopy, phonon spectrum and thermal properties from given force constants (32 atoms): 30 s on 4 vCPUs (Intel Xeon).", "phonopy, phonon spectrum and thermal properties from given force constants (32 atoms): 96 s on 1 vCPU (Intel Xeon).", "phonopy, phonon density of states from given force constants (32 atoms): 25 s on 1 vCPU (Intel Xeon).", "phonopy, phonon dispersion from given force constants (32 atoms): 2 s on 1 vCPU (Intel Xeon).", "Together these used 1075 vCPU-hours."]}}